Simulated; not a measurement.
{"material": "amorphous SiO₂/largely crystalline HfO₂ with an oxide layer of 50% Eu and 50% Nb", "family": "dipole layers between amorphous silica and largely crystalline hafnia", "design": {"dopant": "Eu", "codopant": "Nb", "share": 50}, "added_cations_1e14_per_cm2": {"Eu": 3.63, "Nb": 3.63}, "method": "Learned potentials made this structure. NEP89 quenched the two films, and PET-MAD relaxed them, and then, with every mass set to 25 u, melted the middle of the stack at 5000 K, held it at 3200 K for 4.5 ps, cooled it to 1400 K in 9 ps and then to 100 K, and relaxed it. r²SCAN in VASP at 420 eV (PAW, Γ point, dipole correction) then relaxed it for up to 12 steps, towards 0.12 eV/Å. Atoms tagged 0 stayed where the potentials put them, and those tagged 2 moved as one body. A threshold shift is the vacuum step of a blank, which is the same stack with a layer of HfO₂, less this stack's. The learned potential is poor for open 4f shells, so it melted Y in place of Eu, and only the DFT relaxation tells the two apart. There Eu is trivalent, with its 4f electrons held in the core, so their levels are left out of the gap. Our DFT code has no PAW file of Eu, Gd or Yb with 4f in the core, so VASP calculated these cells. The undoped ones are our DFT code's.", "check_against_measurements": "This method missed its check: for six elements, differences between mean shifts were 0.32 V off, where 0.25 was allowed and predicting no change gives 0.44. That supports a large change's direction, and not its size. The other quantities are unchecked. No measured shift was compared for Eu. No measured shift was compared for Nb.", "limits": "There is no silicon channel, gate metal or fixed charge, and the layer was put at the interface by hand. The potentials have no explicit long-range electrostatics. PET-MAD's energies favour large dipoles more than r²SCAN's do, so it probably exaggerates differences between layers. The slab's free faces can set its gap. The melt's height is fixed by an assumed volume for each oxide, which the added thickness mostly repeats.", "note": "This is one small glass. Its step scatters from glass to glass by 0.6 to 1.2 V, depending on the layer, so only the mean of many is a prediction. A state's shares are of its weight inside VASP's PAW spheres, and another division would give other shares.", "zero_of_the_shifts": "The blank only adds HfO₂ to HfO₂, which should shift nothing, yet its vacuum step lies 0.26 ± 0.05 V from that of the stack with no layer, for an unknown cause. So the zero of these shifts is unsure by about that much, and those from the blank were mostly more negative than the measured ones. This layer's mean shift is negative from the blank and positive from the stack with no layer, so the calculation doesn't show which way it moves a threshold.", "threshold_shift_of_all_cells_V": {"mean": -0.213, "standard_error": 0.067, "cells": 127, "mean_from_the_stack_with_no_layer": 0.052}, "r2SCAN": {"vacuum_step_hafnia_less_silica_eV": -1.123, "slab_gap_eV": 2.956, "highest_filled_state_shares": {"O": 0.93, "Si": 0.0, "Hf": 0.07, "Eu": 0.0, "Nb": 0.0}, "lowest_empty_state_shares": {"O": 0.18, "Si": 0.01, "Hf": 0.04, "Eu": 0.03, "Nb": 0.75}, "threshold_shift_V": -0.557, "largest_force_left_eV_per_angstrom": 0.15, "dopants": {"Eu": {"effective_coordination_number": 5.68, "oxygen_bond_angstrom": 2.333, "share_of_its_oxygens_on_Si": 0.48, "share_of_its_oxygens_on_Hf": 0.48}, "Nb": {"effective_coordination_number": 4.29, "oxygen_bond_angstrom": 1.927, "share_of_its_oxygens_on_Si": 0.37, "share_of_its_oxygens_on_Hf": 0.47}}, "Si_O_Si_bridges": 41, "oxygens_on_one_Si": 14, "O_O_bonds": 0}, "structure_from_the_learned_potentials": {"cell_angstrom": [10.5, 10.5, 30.0], "elements": "O O Si O O Si O Si Si O O O Si O O O O O O O O O O Si O O O O O Si Si O Si Si O O O O Si O O O O Si Si O Si Si Si O O Si Si O Si O O O Si O O O Si O Si O O Si O O O Si O O Hf O O O Hf O Hf O O O O O O Hf O O Hf O O O O O Hf O Hf O Hf O Hf O Hf Hf O Hf Hf Hf O Hf O O Hf O O Hf O Hf O Hf O O O O O O O O Hf Hf O Hf O O O O Hf O Hf O O O O O O O O O Eu O Nb Nb Eu O Nb Eu O O O O O Eu O Nb O O", "tags": "101110010000011110111100011001100101111000100010100000101101001000011010121221211211122112111121122211222212222121212122112212211112111222211212111111111111111111111111", "positions_angstrom": [[8.67, 4.855, 17.112], [4.267, 9.809, 8.961], [2.561, 3.595, 11.057], [8.823, 1.823, 14.17], [8.646, 3.415, 11.882], [1.011, 0.326, 6.914], [6.202, 9.382, 7.041], [7.681, 0.85, 14.949], [4.406, 6.244, 7.383], [1.91, 1.123, 5.813], [3.037, 5.492, 7.774], [6.726, 3.792, 5.353], [10.164, 8.204, 6.801], [1.162, 6.534, 10.129], [9.257, 4.377, 14.287], [2.111, 0.28, 13.11], [10.39, 0.639, 11.643], [7.624, 4.59, 7.771], [2.083, 8.846, 10.252], [6.736, 3.308, 13.811], [1.505, 2.646, 11.881], [2.478, 0.77, 10.529], [8.337, 10.475, 8.031], [10.288, 6.881, 9.343], [7.386, 8.302, 9.08], [2.014, 3.919, 9.56], [8.189, 9.185, 11.374], [5.408, 3.419, 7.635], [9.9, 5.67, 8.337], [1.61, 7.392, 14.023], [5.025, 7.251, 12.1], [10.489, 1.35, 7.62], [3.357, 1.663, 6.339], [2.193, 7.44, 10.99], [8.288, 2.269, 6.7], [4.053, 3.018, 11.151], [8.258, 10.212, 15.958], [5.514, 5.826, 18.759], [7.743, 7.852, 10.566], [9.252, 4.658, 5.849], [2.946, 2.609, 7.62], [0.332, 9.541, 6.188], [0.177, 6.898, 14.602], [2.288, 4.052, 7.949], [7.985, 3.82, 6.381], [8.599, 2.178, 9.335], [7.805, 2.729, 10.626], [4.647, 9.438, 7.42], [2.731, 10.071, 9.484], [0.233, 6.815, 6.166], [1.908, 10.267, 8.138], [6.268, 4.406, 8.624], [8.918, 1.454, 7.938], [4.84, 5.424, 6.017], [1.473, 1.033, 11.806], [10.433, 8.205, 8.416], [3.793, 7.146, 11.021], [6.683, 3.813, 10.08], [7.622, 9.087, 7.695], [9.084, 6.948, 10.454], [4.16, 0.255, 6.567], [5.475, 5.844, 8.591], [8.327, 3.303, 13.495], [4.175, 7.852, 7.173], [10.364, 5.351, 6.805], [8.543, 8.26, 6.642], [1.026, 4.237, 6.948], [3.518, 5.093, 13.303], [6.462, 7.231, 11.322], [4.233, 2.712, 5.423], [7.129, 1.469, 11.373], [5.255, 3.833, 6.038], [9.635, 9.618, 13.778], [6.663, 0.831, 24.586], [7.024, 2.69, 20.509], [6.666, 4.331, 24.596], [1.412, 0.829, 24.587], [5.348, 0.842, 20.973], [2.707, 9.572, 24.218], [4.269, 1.3, 14.324], [6.58, 5.973, 20.552], [9.433, 2.579, 22.827], [6.312, 8.064, 16.75], [4.078, 1.499, 17.147], [7.062, 0.184, 13.604], [9.104, 7.831, 24.639], [6.711, 6.078, 22.635], [6.978, 6.285, 17.269], [8.054, 4.485, 20.366], [6.708, 9.581, 22.629], [1.446, 5.98, 20.52], [5.824, 2.619, 18.921], [7.438, 10.409, 18.521], [5.824, 7.838, 20.943], [6.712, 2.587, 22.633], [8.576, 9.032, 20.236], [9.491, 4.23, 18.95], [1.46, 6.075, 22.635], [2.71, 2.575, 24.22], [6.664, 7.832, 24.588], [6.638, 9.668, 20.434], [7.851, 0.85, 20.943], [7.959, 9.578, 24.213], [4.18, 9.574, 22.827], [0.046, 0.829, 23.113], [7.96, 2.577, 24.217], [1.683, 0.86, 15.97], [7.96, 6.078, 24.22], [2.708, 6.073, 24.222], [0.045, 7.828, 23.114], [3.853, 7.825, 24.645], [4.526, 1.192, 19.163], [3.858, 4.323, 24.647], [6.541, 1.435, 15.945], [5.294, 7.825, 23.117], [0.25, 7.598, 20.841], [4.182, 6.075, 22.834], [9.253, 0.467, 19.528], [1.412, 7.825, 24.59], [0.049, 4.328, 23.117], [3.138, 3.961, 17.141], [9.692, 7.805, 19.092], [9.104, 0.825, 24.638], [9.431, 9.579, 22.821], [3.338, 6.742, 16.974], [3.852, 0.82, 24.64], [1.462, 2.585, 22.634], [2.558, 1.48, 19.284], [2.617, 4.285, 19.869], [0.586, 2.933, 18.513], [2.187, 2.242, 17.41], [5.299, 4.327, 23.121], [7.911, 6.715, 19.085], [1.438, 2.675, 20.519], [5.594, 4.3, 21.058], [4.185, 2.578, 22.833], [1.458, 9.576, 22.631], [9.108, 4.326, 24.641], [5.294, 0.825, 23.115], [5.1, 9.842, 18.766], [6.204, 10.053, 17.019], [1.415, 4.328, 24.595], [3.877, 3.765, 14.086], [9.432, 6.078, 22.831], [8.628, 2.385, 19.079], [0.19, 1.088, 20.839], [2.767, 6.24, 14.278], [1.544, 7.658, 12.459], [4.8, 8.358, 13.235], [10.286, 9.607, 18.244], [4.662, 7.4, 15.259], [4.377, 9.57, 15.786], [8.772, 0.005, 12.499], [9.298, 5.874, 15.498], [5.088, 3.193, 15.823], [9.445, 7.399, 16.912], [3.029, 0.07, 14.827], [5.322, 2.11, 12.557], [4.942, 5.839, 12.972], [0.202, 5.915, 18.878], [7.694, 6.478, 15.13], [1.934, 8.705, 14.926], [5.58, 5.301, 16.249], [10.243, 9.229, 15.991], [0.183, 4.248, 20.921], [3.652, 5.583, 18.288], [2.545, 4.955, 12.014], [2.965, 6.782, 19.559]]}, "structure_after_r2SCAN": {"cell_angstrom": [10.5, 10.5, 30.0], "elements": "O O Si O O Si O Si Si O O O Si O O O O O O O O O O Si O O O O O Si Si O Si Si O O O O Si O O O O Si Si O Si Si Si O O Si Si O Si O O O Si O O O Si O Si O O Si O O O Si O O Hf O O O Hf O Hf O O O O O O Hf O O Hf O O O O O Hf O Hf O Hf O Hf O Hf Hf O Hf Hf Hf O Hf O O Hf O O Hf O Hf O Hf O O O O O O O O Hf Hf O Hf O O O O Hf O Hf O O O O O O O O O Eu O Nb Nb Eu O Nb Eu O O O O O Eu O Nb O O", "tags": "101110010000011110111100011001100101111000100010100000101101001000011010121221211211122112111121122211222212222121212122112212211112111222211212111111111111111111111111", "positions_angstrom": [[8.572, 5.002, 17.026], [4.267, 9.809, 8.961], [2.478, 3.646, 11.013], [8.799, 1.955, 14.153], [8.684, 3.494, 11.845], [1.011, 0.326, 6.914], [6.202, 9.382, 7.041], [7.657, 0.984, 14.899], [4.406, 6.244, 7.383], [1.91, 1.123, 5.813], [3.037, 5.492, 7.774], [6.726, 3.792, 5.353], [10.164, 8.204, 6.801], [1.159, 6.52, 10.109], [9.285, 4.508, 14.227], [2.01, 0.376, 13.179], [10.362, 0.662, 11.549], [7.624, 4.59, 7.771], [2.088, 8.825, 10.192], [6.74, 3.448, 13.729], [1.467, 2.668, 11.842], [2.489, 0.741, 10.578], [8.337, 10.475, 8.031], [10.288, 6.881, 9.343], [7.386, 8.302, 9.08], [1.913, 3.927, 9.524], [8.084, 9.118, 11.41], [5.408, 3.419, 7.635], [9.9, 5.67, 8.337], [1.633, 7.491, 13.974], [5.026, 7.179, 11.984], [10.489, 1.35, 7.62], [3.357, 1.663, 6.339], [2.204, 7.429, 10.938], [8.288, 2.269, 6.7], [3.996, 3.144, 11.042], [8.235, 10.352, 15.913], [5.438, 5.984, 18.615], [7.726, 7.796, 10.55], [9.252, 4.658, 5.849], [2.946, 2.609, 7.62], [0.332, 9.541, 6.188], [0.181, 7.132, 14.589], [2.288, 4.052, 7.949], [7.985, 3.82, 6.381], [8.599, 2.178, 9.335], [7.853, 2.775, 10.618], [4.647, 9.438, 7.42], [2.733, 10.078, 9.487], [0.233, 6.815, 6.166], [1.908, 10.267, 8.138], [6.268, 4.406, 8.624], [8.918, 1.454, 7.938], [4.84, 5.424, 6.017], [1.437, 1.054, 11.817], [10.433, 8.205, 8.416], [3.792, 7.095, 10.909], [6.681, 3.808, 10.082], [7.622, 9.087, 7.695], [9.089, 6.937, 10.446], [4.16, 0.255, 6.567], [5.475, 5.844, 8.591], [8.338, 3.431, 13.459], [4.175, 7.852, 7.173], [10.364, 5.351, 6.805], [8.543, 8.26, 6.642], [1.026, 4.237, 6.948], [3.423, 5.118, 13.246], [6.463, 7.07, 11.223], [4.233, 2.712, 5.423], [7.21, 1.501, 11.375], [5.255, 3.833, 6.038], [9.611, 9.735, 13.739], [6.529, 1.038, 24.4], [6.81, 2.847, 20.304], [6.532, 4.537, 24.41], [1.278, 1.036, 24.401], [5.188, 1.073, 20.752], [2.573, 9.778, 24.032], [4.25, 1.369, 14.223], [6.449, 6.154, 20.402], [9.299, 2.785, 22.641], [6.326, 8.174, 16.652], [3.778, 1.483, 16.892], [7.034, 0.281, 13.58], [8.97, 8.037, 24.453], [6.577, 6.284, 22.448], [6.923, 6.4, 17.174], [7.872, 4.621, 20.237], [6.574, 9.787, 22.443], [1.309, 6.191, 20.365], [5.616, 2.75, 18.643], [7.318, 10.606, 18.428], [5.69, 8.025, 20.782], [6.578, 2.794, 22.446], [8.407, 9.206, 20.11], [9.349, 4.412, 18.881], [1.326, 6.282, 22.448], [2.576, 2.781, 24.034], [6.53, 8.039, 24.402], [6.498, 9.848, 20.29], [7.691, 1.052, 20.808], [7.825, 9.784, 24.027], [4.045, 9.78, 22.641], [-0.088, 1.035, 22.927], [7.826, 2.783, 24.031], [1.412, 0.91, 15.952], [7.826, 6.284, 24.034], [2.574, 6.279, 24.036], [-0.089, 8.034, 22.928], [3.719, 8.031, 24.459], [4.365, 1.291, 18.929], [3.724, 4.53, 24.46], [6.484, 1.53, 15.88], [5.16, 8.032, 22.931], [0.124, 7.804, 20.704], [4.048, 6.282, 22.648], [9.09, 0.667, 19.418], [1.277, 8.031, 24.404], [-0.086, 4.535, 22.931], [3.024, 4.017, 17.084], [9.548, 8.004, 18.992], [8.97, 1.032, 24.452], [9.297, 9.786, 22.635], [3.159, 6.808, 16.868], [3.718, 1.026, 24.454], [1.328, 2.791, 22.447], [2.429, 1.691, 19.138], [2.454, 4.483, 19.733], [0.422, 3.118, 18.395], [1.95, 2.374, 17.286], [5.165, 4.534, 22.935], [7.819, 6.85, 18.996], [1.306, 2.868, 20.374], [5.43, 4.483, 20.87], [4.05, 2.784, 22.647], [1.324, 9.782, 22.445], [8.973, 4.532, 24.454], [5.159, 1.032, 22.929], [5.006, 9.971, 18.588], [6.199, 10.13, 16.892], [1.281, 4.534, 24.409], [3.773, 3.79, 14.026], [9.298, 6.284, 22.644], [8.453, 2.569, 18.936], [0.055, 1.304, 20.688], [2.706, 6.266, 14.226], [1.58, 7.718, 12.405], [4.855, 8.337, 13.066], [10.157, 9.803, 18.201], [4.618, 7.494, 15.148], [4.44, 9.685, 15.712], [8.708, 0.046, 12.406], [9.263, 6.049, 15.424], [5.014, 3.296, 15.81], [9.342, 7.557, 16.856], [3.002, 0.23, 14.918], [5.294, 2.21, 12.464], [4.864, 5.798, 12.878], [0.06, 6.103, 18.767], [7.647, 6.635, 14.992], [2.111, 8.774, 14.853], [5.522, 5.458, 16.128], [10.283, 9.42, 15.913], [0.042, 4.44, 20.768], [3.538, 5.692, 18.222], [2.43, 4.999, 11.973], [2.88, 6.965, 19.49]]}, "run_times": ["melt and quench of 2 cells with the learned potential PET-MAD, 64 runs (168 atoms): 2,501 to 6,194 s each on 4 vCPUs (AMD EPYC, Intel Xeon).", "r²SCAN relaxation in VASP, 128 runs (168 atoms): 1,434 to 18,487 s each on 16 vCPUs (AMD EPYC, Intel Xeon).", "HSE06 single point in VASP, 4 runs (168 atoms): 1,682 to 2,807 s each on 16 vCPUs (AMD EPYC, Intel Xeon)."]}